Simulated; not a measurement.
{"formula": "Hf4NiCuP2", "space_group": "Pm", "property": "plasma frequency and Fermi velocity", "method": {"name": "r²SCAN", "program": "The DFT code and BoltzTraP2 26.3.1", "known_error": "In our tests on 28 metals, its plasma frequencies missed the measured ones by 13% in the median and were mostly too high, most of all in the magnets Fe and FeSn, at 1.7 and 2.6 times the measured."}, "notes": ["BoltzTraP2 interpolated the bands from 1121 irreducible k-points. The sums over the Fermi surface are at 300 K, without spin–orbit coupling. The plasma frequency is Drude's, unscreened. All electrons are taken to have one mean free path λ, which isn't calculated. Correlations that make electrons heavier are left out."], "structure": {"cell": {"a": 5.183, "b": 3.578, "c": 7.451, "beta": 109.71}, "sites": [["Hf", "1a", 0, 0, 0], ["Hf", "1a", 0.4965, 0, 0.4919], ["Hf", "1b", 0.0561, 0.5, 0.6367], ["Hf", "1b", 0.5623, 0.5, 0.1465], ["Ni", "1a", 0.9232, 0, 0.3568], ["Cu", "1b", 0.639, 0.5, 0.7817], ["P", "1a", 0.4143, 0, 0.8597], ["P", "1b", 0.1384, 0.5, 0.2798]], "relaxed_in": "r²SCAN", "starting_structure": "a calculated one from the Open Quantum Materials Database"}, "values": {"plasma_frequency_eV": 3.34, "rms_fermi_velocity_1e5_m_per_s": 3.29, "resistivity_times_mean_free_path_1e-16_ohm_m2": 16.1, "lowest_plasma_frequency_eV": 1.98, "highest_plasma_frequency_eV": 4.86, "resistivity_times_mean_free_path_along_best_axis_1e-16_ohm_m2": 8.09, "resistivity_times_mean_free_path_along_worst_axis_1e-16_ohm_m2": 41.1}, "ground_state": {"method": "r²SCAN", "program": "dft", "energy_above_hull_meV_per_atom": 4, "magnetic_order": "none"}, "notes_on_the_results": {"notes": ["The plasma frequency is 4.86 eV along b, 2.42 along a and 1.98 normal to the ab plane, with a root mean square of 3.34. On their own k-mesh, these sums have 0.64 states per eV and atom at the Fermi level.", "The resistivity times λ is 8.09 × 10⁻¹⁶ Ω m² along b, 25.8 at 5° from a and 41.1 at 5° from the normal to the ab plane, with a harmonic mean of 16.1."]}, "run_times": {"this_property": ["r²SCAN single point with band energies, 5 runs (8 atoms, 336 k-points): from 16 s (bands at 320 k-points) to 48 s (bands at 1,121 k-points) on 16 vCPUs (AMD EPYC), summing to 2.2 min.", "BoltzTraP2, band interpolation and Boltzmann transport, 3 runs (8 atoms, 5 bands): from 4 s (162 irreducible k-points) to 7 s (1,121 irreducible k-points) on 4 vCPUs (AMD EPYC), summing to 15 s.", "Together these used 36 vCPU-minutes."]}}